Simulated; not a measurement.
{"formula": "CaNi2", "space_group": "Fd-3m", "property": "surface energy and work function", "of": {"face": "(1 1 0)", "termination": "half a plane of Ni, with CaNi at 1.26 Å beneath it as cut"}, "method": {"name": "r²SCAN on a slab", "program": "dft", "known_error": "In our r²SCAN tests on four faces of Fe and Ni, work functions were 0.25 to 1.0 eV too low, and Fe's mean surface energy matched measurement; other magnets' are untested."}, "notes": ["Those differ slightly, which adds to the error of any difference between the runs, and can by itself fail a check.", "The slab was started in the crystal's magnetic order, and no other was tried at the face.", "The surface stress is rough: in our test on one face of a metal, it went from 0.8 to 1.9 N/m with the mesh and the thickness.", "The cut leaves half of one plane on each side, and a face that ends in a whole plane can have very different values.", "The cut breaks 39.1 Ca–Ni (2.95 Å), 16.7 Ni–Ni (2.52 Å) and 5.6 Ca–Ca (3.08 Å) bonds per nm², for the two new faces together.", "The slab is bare and stoichiometric. A learned potential (PET-OMat) chose its cut and starting positions, from which r²SCAN relaxed it. A reconstruction may have been missed, and no other thickness was tried."], "caution": "The crystal's structure or ground state is in some doubt; see the notes after the results.", "values": {"surface_energy_J_per_m2": 1.36, "work_function_eV": 3.5, "tensile_surface_stress_averaged_over_directions_N_per_m": 0.8, "outer_atoms_move_out_from_slab_middle_A": {"Ni": -0.29}}, "structure": {"origin_choice": 2, "cell": {"a": 7.12}, "sites": [["Ca", "8a", 0.125, 0.125, 0.125], ["Ni", "16d", 0.5, 0.5, 0.5]], "relaxed_in": "r²SCAN", "starting_structure": "a calculated one from the Materials Project", "slab": {"atoms": 30, "thickness_A": 12.6, "surface_cell": {"a": 5.03, "b": 7.12, "gamma": 90.0}}}, "ground_state": {"method": "r²SCAN", "program": "dft", "energy_above_hull_meV_per_atom": 0, "magnetic_order": "ferromagnetic", "kind_of_order_is_decided_in_this_method": false}, "notes_on_the_results": {"notes": ["Another cut of this face gives 1.42 J/m², as the mean of its two sides.", "The remaining notes are on the crystal's structure and ground state.", "The magnetic order is undecided, since the lowest states are too close to rank with confidence. DFT often gives a metal weak moments that the real one lacks, so this one's may not be real."]}, "run_times": {"this_property": ["The learned potential PET-OMat, first guess at the structure, which DFT may not use (6 atoms): 8 s on 4 vCPUs (AMD EPYC).", "The learned potential PET-OMat, screening and relaxations of candidate slabs, 3 runs (at most 96 atoms): from 34 s (1 face) to 2.5 min (7 faces) on 16 vCPUs (Intel Xeon), summing to 3.7 min.", "r²SCAN relaxation in a fixed cell, 7 runs (spin-polarised, cell with vacuum, 4 steps): from 33 s (18 atoms, 64 k-points) to 3.8 min (30 atoms, 48 k-points) on 16 vCPUs (AMD EPYC), summing to 14 min.", "r²SCAN single point, 9 runs (spin-polarised): from 47 s (18 atoms, 121 k-points, cell with vacuum) to 3.3 min (30 atoms, 88 k-points, cell with vacuum) on 16 vCPUs (AMD EPYC), summing to 15 min.", "r²SCAN single point, 3 runs (6 atoms, spin-polarised): from 77 s (1,936 k-points) to 2.9 min (2,288 k-points) on 4 vCPUs (AMD EPYC), summing to 5.8 min.", "r²SCAN single point (36 atoms, 77 k-points, spin-polarised, cell with vacuum): 6.8 min on 16 vCPUs (AMD EPYC).", "Together these used 11 vCPU-hours.", "These runs were for 7 cuts of its faces together."]}}